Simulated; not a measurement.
{"property": "hyperfine couplings of a paramagnetic defect, as ESR and ENDOR would see them", "host": "silicon", "formula": "Si", "defect": "Ge on a site of Si next to S on a site of Si", "symbol": "Ge_Si–S_Si", "charge": 1, "spin_S": "1/2", "method": "Every coupling is calculated by DFT, and not measured, in the plane-wave PAW program VASP 6.6.1 (a patched build), with the tensors as in Szász, Hornos, Marsman and Gali (Phys. Rev. B 88, 075202). Each is under its method's name: the screened hybrid HSE06; DD-PBE0, an unscreened hybrid with a share of 1/ε∞ = 0.089 of exact exchange (with ε∞ from HSE06 in our DFT code); the meta-GGA r²SCAN; or the GGA PBEsol. With less exact exchange a trapped carrier tends to spread further. The cell has 216 sites, on r²SCAN's lattice from our DFT code, with the Γ point alone, a cutoff of 280 eV and the PAW files Ge_GW, S_GW and Si_GW. The starting structure and the spin came from an earlier search over sites, shapes and spins, in r²SCAN and HSE06 in our DFT code. HSE06 relaxed it at that spin, aiming at forces under 0.05 eV/Å. Each method was then made self-consistent at that one structure and spin, from HSE06's orbitals. To show the one k-point's error, which is probably smaller in the hybrids, PBEsol was also run on a 2×2×2 Monkhorst–Pack mesh. It leaves out the frozen core's polarisation at Ge, S and Si. No quadrupole coupling is given for Ge, as the field gradient there depends too much on the PAW file or on spin–orbit coupling. The calculation is scalar-relativistic, with no spin–orbit coupling, and so has no g shift and no orbital term. It has no vibrations either. Nuclear spins, moments and abundances are from EasySpin's table, after Stone (IAEA INDC(NDS)-0658 and 0650).", "lab_check": "For nuclei other than transition-metal guests' own, the method passed its check against 73 measured couplings of 45 centres: HSE06's median error in a coupling's size was 7%, with 65 within 30%. DD-PBE0's was 7%, r²SCAN's 10% and PBEsol's 19%. HSE06's median error in 16 measured quadrupole couplings' sizes was 8%, and 58 of 71 centres had the point group of their source's model. Signs weren't checked, and many of the measured values were read from abstracts or from others' tables. Another 8 measured centres have no finished calculation.", "known_error": "In tests in HSE06 on a few centres, the largest coupling of the atom with the most spin changed by up to 7% in a cell twice as large (5 centres, in SiC, AlN, Si₃N₄ and HfO₂), by up to 3% with a higher cutoff and finer grids (9 centres), and by under 1% when relaxed further (10). In the first two of those tests, weaker couplings changed by up to 11% and 6%. All of those were at the Γ point. For five more centres in smaller cells of InGaZnO₄, In₂O₃ and ZnO, three of them at a mean-value point, the higher cutoff and finer grids changed none by over 4%. In narrower gaps the spin reaches further, and the errors are larger: for Se⁺ in Si, in PBEsol, 512 sites on a mesh changed the nearest Si's coupling by about 20%, and a weaker one by over a factor of two. Each PAW file was tested on a few small radicals or free ions, against all-electron X2C in PySCF in the same functional, with the coupling's operator by our own code. Each isotope below has VASP's error in a for the worst test with s-like spin, and for the worst with pure p or d spin, whose a comes from polarisation alone, where there was such a test. Those errors are percentages of the all-electron HSE06 value, and a positive one lies on the side away from zero. With p or d spin, much of r²SCAN's and PBEsol's difference from HSE06 in a is this error in the core's treatment, so b and the atoms' spins compare the functionals more fairly. The field gradients weren't tested in that way. Quadrupole couplings of B, Zn, Ga, Ge and In may be somewhat off. Searching 61 defects again, with three times the random moves, found a lower state at 7 of their 183 stable charges (4%).", "definitions": "Couplings are for H = S·A·I, with the state's whole spin S, and include the sign of the isotope's magnetic moment. The isotropic part a is the contact term. The axial part b is half of the dipolar principal value of largest size, so an axial tensor has a + 2b along its axis and a − b across it. At g = 2, 28.0 MHz splits a line by 1 mT. Vzz is the electric field gradient's principal value of largest size, and η is |Vxx − Vyy|/|Vzz|. In the methods other than HSE06, b and Vzz are from the principal values whose axes lie nearest to HSE06's. An atom's spin is the net spin, in electrons, of all the space that is nearer to it than to any other atom, so a vacancy's is shared among its neighbours. The parts by angular momentum are those within its PAW sphere, which misses much of a diffuse orbital and can take in some of a neighbour's. Places are in Å from the defect's middle. They and the axes are in the Cartesian frame of the primitive cell below. A small v is a vacancy.", "structure_in_HSE06": {"in_words": "One Ge lies 0.31 Å from a 4-fold site of Si, with 3 Si at 2.36 Å and 1 S at 2.87 Å. One S lies on a 4-fold site of Si, with 3 Si at 2.34 Å and 1 Ge at 2.87 Å. Those two atoms are 2.87 Å apart.", "atoms_as_element_x_y_z_spin": ["Ge -0.83 0.83 0.83 0.36", "S 0.83 -0.83 -0.83 0.06", "Si 2.13 -2.13 0.62 0.04", "Si 2.12 0.62 -2.12 0.04", "Si -0.62 -2.13 -2.13 0.04", "Si 0.74 2.08 2.08 0.02", "Si -2.07 -0.74 2.07 0.02", "Si -2.08 2.08 -0.74 0.02"]}, "spin_on_all_atoms_by_element": {"HSE06": {"Ge": 0.36, "S": 0.06, "Si": 0.58}, "DD-PBE0": {"Ge": 0.29, "S": 0.05, "Si": 0.65}, "r²SCAN": {"Ge": 0.34, "S": 0.05, "Si": 0.61}, "PBEsol": {"Ge": 0.23, "S": 0.05, "Si": 0.72}, "PBEsol on the mesh": {"Ge": 0.25, "S": 0.06, "Si": 0.7}}, "isotopes": {"³³S": {"I": "3/2", "γ/2π_MHz/T": 3.272, "Q_barn": -0.0678, "natural_abundance_percent": 0.76, "tests_on_radicals": {"with s-like spin": {"all_electron_a_in_HSE06_MHz": 230, "VASP's_error_percent": {"HSE06": 1, "r²SCAN": -3, "PBEsol": 3}}, "with pure p spin": {"all_electron_a_in_HSE06_MHz": 34.3, "VASP's_error_percent": {"HSE06": -1, "r²SCAN": -18, "PBEsol": 18}}, "VASP's_error_in_b_in_HSE06_percent": 0}}, "⁷³Ge": {"I": "9/2", "γ/2π_MHz/T": -1.49, "Q_barn": -0.19, "natural_abundance_percent": 7.73, "tests_on_radicals": {"with s-like spin": {"all_electron_a_in_HSE06_MHz": -209, "VASP's_error_percent": {"HSE06": 1, "r²SCAN": -2, "PBEsol": 1}}, "with pure p spin": {"all_electron_a_in_HSE06_MHz": -60.2, "VASP's_error_percent": {"HSE06": -3, "r²SCAN": -14, "PBEsol": 0}}, "VASP's_error_in_b_in_HSE06_percent": 1}}, "²⁹Si": {"I": "1/2", "γ/2π_MHz/T": -8.465, "natural_abundance_percent": 4.6832, "tests_on_radicals": {"with s-like spin": {"all_electron_a_in_HSE06_MHz": -416, "VASP's_error_percent": {"HSE06": 1, "r²SCAN": -5, "PBEsol": 2}}, "with pure p spin": {"all_electron_a_in_HSE06_MHz": -145, "VASP's_error_percent": {"HSE06": 3, "r²SCAN": -15, "PBEsol": 8}}, "VASP's_error_in_b_in_HSE06_percent": -1}}}, "about_the_shells": "No symmetry was imposed on the runs. The approximate point group has those of the crystal's operations that keep the nearby atoms within 0.07 Å (0.2 Å in a flexible network, if its bonds match), and the main spins and their couplings within 15%, in HSE06 or on a mesh if one was run. Spins and tensors are averaged over it, since the supercell and its k-point often have less symmetry than the defect. Where they split like nuclei by more than that, the group found is too low. A shell is the nuclei of one element that lie about as far from the defect's middle and whose principal values match within about 5% of the largest, by symmetry or by chance. Its values are their mean, and its place, neighbours and axis are those of one of them. Only the defect's own atoms, those with the most spin and the most strongly coupled are given, and none that lies nearly as close to the defect's image in the next cell. The values are for one frozen structure, whose spin can be gathered on fewer atoms than ESR finds. A real centre that hops or tunnels between like distortions shows their average, and one on another of the host's sites may differ.", "approximate_point_group": "C3v", "shells": [{"nucleus": "³³S", "count": 1, "role": "the defect's own", "place_Å": "0.83 -0.83 -0.83", "from_the_nearest_atom_with_the_most_spin_Å": 2.87, "neighbours": "3 Si at 2.34 Å", "spin_on_each_atom": {"HSE06": 0.056, "DD-PBE0": 0.052, "r²SCAN": 0.052, "PBEsol": 0.05, "PBEsol on the mesh": 0.055}, "spin_in_its_sphere_in_HSE06": {"s": 0.034, "p": 0.001, "d": 0.002}, "isotropic_a_MHz": {"HSE06": 193, "DD-PBE0": 198, "r²SCAN": 196, "PBEsol": 189, "PBEsol on the mesh": 190}, "axial_b_MHz": {"HSE06": 0.42, "DD-PBE0": 0.3, "r²SCAN": 0.52, "PBEsol": 0.33, "PBEsol on the mesh": 0.72}, "principal_values_in_HSE06_MHz": [194, 193, 193], "quadrupole_coupling_eQVzz/h_MHz": {"HSE06": 15.3, "DD-PBE0": 14.3, "r²SCAN": 14.7, "PBEsol": 13.1, "PBEsol on the mesh": 13.0}, "η_in_HSE06": 0.0}, {"nucleus": "⁷³Ge", "count": 1, "role": "the defect's own and the one with the most spin in HSE06", "place_Å": "-0.83 0.83 0.83", "neighbours": "3 Si at 2.36 Å", "spin_on_each_atom": {"HSE06": 0.361, "DD-PBE0": 0.294, "r²SCAN": 0.338, "PBEsol": 0.226, "PBEsol on the mesh": 0.246}, "spin_in_its_sphere_in_HSE06": {"s": 0.019, "p": 0.179, "d": -0.001}, "isotropic_a_MHz": {"HSE06": -51.3, "DD-PBE0": -31.5, "r²SCAN": -44.0, "PBEsol": -19.2, "PBEsol on the mesh": -25.6}, "axial_b_MHz": {"HSE06": -18.4, "DD-PBE0": -15.3, "r²SCAN": -17.7, "PBEsol": -11.9, "PBEsol on the mesh": -13.0}, "principal_values_in_HSE06_MHz": [-88.1, -32.9, -32.9], "axis_of_b_in_HSE06": "0.58 -0.58 -0.58"}, {"nucleus": "²⁹Si", "count": 3, "place_Å": "0.71 4.76 4.76", "from_the_nearest_atom_with_the_most_spin_Å": 5.76, "neighbours": "4 Si at 2.35 to 2.36 Å", "spin_on_each_atom": {"HSE06": 0.017, "DD-PBE0": 0.016, "r²SCAN": 0.017, "PBEsol": 0.014, "PBEsol on the mesh": 0.015}, "spin_in_its_sphere_in_HSE06": {"s": 0.003, "p": 0.005}, "isotropic_a_MHz": {"HSE06": -28.3, "DD-PBE0": -26.2, "r²SCAN": -27.3, "PBEsol": -24.5, "PBEsol on the mesh": -22.6}, "axial_b_MHz": {"HSE06": -1.62, "DD-PBE0": -1.4, "r²SCAN": -1.57, "PBEsol": -1.13, "PBEsol on the mesh": -1.38}, "principal_values_in_HSE06_MHz": [-31.5, -26.9, -26.4], "axis_of_b_in_HSE06": "0.67 0.53 0.53"}, {"nucleus": "²⁹Si", "count": 3, "place_Å": "-0.67 3.41 3.41", "from_the_nearest_atom_with_the_most_spin_Å": 3.65, "neighbours": "4 Si at 2.35 to 2.36 Å", "spin_on_each_atom": {"HSE06": 0.024, "DD-PBE0": 0.022, "r²SCAN": 0.022, "PBEsol": 0.02, "PBEsol on the mesh": 0.021}, "spin_in_its_sphere_in_HSE06": {"s": 0.003, "p": 0.003, "d": 0.002}, "isotropic_a_MHz": {"HSE06": -25.9, "DD-PBE0": -21.6, "r²SCAN": -24.1, "PBEsol": -17.3, "PBEsol on the mesh": -15.4}, "axial_b_MHz": {"HSE06": -1.76, "DD-PBE0": -1.51, "r²SCAN": -1.7, "PBEsol": -1.24, "PBEsol on the mesh": -1.25}, "principal_values_in_HSE06_MHz": [-29.4, -25.1, -23.2], "axis_of_b_in_HSE06": "0.83 -0.39 -0.39"}, {"nucleus": "²⁹Si", "count": 3, "place_Å": "0.74 2.08 2.08", "from_the_nearest_atom_with_the_most_spin_Å": 2.36, "neighbours": "3 Si at 2.35 Å and 1 Ge at 2.36 Å", "spin_on_each_atom": {"HSE06": 0.021, "DD-PBE0": 0.019, "r²SCAN": 0.017, "PBEsol": 0.017, "PBEsol on the mesh": 0.02}, "spin_in_its_sphere_in_HSE06": {"s": -0.001, "p": -0.003, "d": 0.004}, "isotropic_a_MHz": {"DD-PBE0": 9.04, "PBEsol": 5.96, "PBEsol on the mesh": 5.54}, "axial_b_MHz": {"HSE06": 0.45, "DD-PBE0": 0.39, "r²SCAN": 0.39, "PBEsol": 0.31, "PBEsol on the mesh": 0.4}, "principal_values_in_HSE06_MHz": [12.7, 11.8, 10.9]}, {"nucleus": "²⁹Si", "count": 3, "place_Å": "-0.66 -4.80 -4.80", "from_the_nearest_atom_with_the_most_spin_Å": 7.97, "neighbours": "4 Si at 2.35 to 2.36 Å", "spin_on_each_atom": {"HSE06": 0.007, "DD-PBE0": 0.008, "r²SCAN": 0.008, "PBEsol": 0.008, "PBEsol on the mesh": 0.007}, "spin_in_its_sphere_in_HSE06": {"s": 0.001, "p": 0.001}, "isotropic_a_MHz": {"PBEsol on the mesh": -7.91}, "axial_b_MHz": {"HSE06": -0.49, "DD-PBE0": -0.51, "r²SCAN": -0.55, "PBEsol": -0.49, "PBEsol on the mesh": -0.42}, "principal_values_in_HSE06_MHz": [-12.2, -10.9, -10.5], "axis_of_b_in_HSE06": "0.88 0.33 0.33"}, {"nucleus": "²⁹Si", "count": 3, "place_Å": "-0.62 -2.13 -2.13", "from_the_nearest_atom_with_the_most_spin_Å": 4.19, "neighbours": "1 S at 2.34 Å and 3 Si at 2.34 to 2.37 Å", "spin_on_each_atom": {"HSE06": 0.039, "DD-PBE0": 0.047, "r²SCAN": 0.044, "PBEsol": 0.05, "PBEsol on the mesh": 0.05}, "spin_in_its_sphere_in_HSE06": {"p": 0.012, "d": 0.001}, "isotropic_a_MHz": {"PBEsol": -4.84, "PBEsol on the mesh": -7.54}, "axial_b_MHz": {"HSE06": -3.78, "DD-PBE0": -4.74, "r²SCAN": -4.39, "PBEsol": -5.01, "PBEsol on the mesh": -5.01}, "principal_values_in_HSE06_MHz": [-9.65, 1.76, 1.64], "axis_of_b_in_HSE06": "0.65 0.54 0.54"}, {"nucleus": "²⁹Si", "count": 6, "place_Å": "-3.39 -2.07 0.66", "from_the_nearest_atom_with_the_most_spin_Å": 3.87, "neighbours": "4 Si at 2.35 to 2.36 Å", "spin_on_each_atom": {"HSE06": 0.006, "DD-PBE0": 0.007, "r²SCAN": 0.007, "PBEsol": 0.007, "PBEsol on the mesh": 0.007}, "spin_in_its_sphere_in_HSE06": {"s": 0.001, "p": 0.001}, "isotropic_a_MHz": {"HSE06": -6.32, "DD-PBE0": -5.49, "r²SCAN": -6.55, "PBEsol": -4.43, "PBEsol on the mesh": -5.57}, "axial_b_MHz": {"HSE06": -0.52, "DD-PBE0": -0.53, "r²SCAN": -0.61, "PBEsol": -0.51, "PBEsol on the mesh": -0.55}, "principal_values_in_HSE06_MHz": [-7.35, -5.98, -5.62], "axis_of_b_in_HSE06": "0.79 -0.20 0.58"}], "agreement_between_methods": {"about": "Each is against HSE06. The overlap is 1 − Σ|s − s′|/Σ(|s| + |s′|) over all atoms, and is 1 where their spins are the same. The counts and the mean are over the shells above that have a principal value of 5 MHz or more in HSE06, and the mean is of the changes' sizes, in the principal value whose axis lies nearest to that of HSE06's largest.", "DD-PBE0": {"overlap_of_the_atoms'_spins": 0.91, "shells_with_the_same_sign_of_a": "8 of 8", "same_strongest_shell": true, "mean_change_in_the_largest_principal_value_percent": 16}, "r²SCAN": {"overlap_of_the_atoms'_spins": 0.95, "shells_with_the_same_sign_of_a": "8 of 8", "same_strongest_shell": true, "mean_change_in_the_largest_principal_value_percent": 12}, "PBEsol": {"overlap_of_the_atoms'_spins": 0.82, "shells_with_the_same_sign_of_a": "8 of 8", "same_strongest_shell": true, "mean_change_in_the_largest_principal_value_percent": 29}}, "host_crystal": {"space_group": "Fd-3m", "primitive_cell_Å": ["0.0000 2.7221 -2.7221", "-2.7221 -2.7221 0.0000", "0.0000 2.7221 2.7221"], "supercell_matrix": [[-3, -6, -3], [-3, 0, 3], [-3, 0, -3]], "nearest_image_Å": 16.3}, "run_times": ["a rough start in PBEsol or PBEsol+U, an HSE06 relaxation, and the couplings in HSE06 and then in the three other methods, and in PBEsol on a mesh, in VASP (216 atoms): 3,945 s on 32 vCPUs (AMD EPYC)."]}